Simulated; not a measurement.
{"formula": "FePd4Cu5", "space_group": "P4/mmm", "property": "optical response and colour of a metal", "method": {"name": "r²SCAN", "program": "dft", "known_error": "In our tests on 21 metals, its reflectance near 633 nm missed the measured one by 4 percentage points in the median, but by 19 to 28 in copper, TiN and AuAl₂, and in an earlier test by 38 in VN."}, "notes": ["The spectrum is that of independent particles, without local fields or spin–orbit coupling. The free electrons' damping isn't calculated, but taken as 0.1 eV. The transitions between bands are smeared by 0.1 eV, and their lifetimes, which would smooth peaks and dips, are left out.", "A reflectance is a flat surface's at normal incidence, and the colour is that of its mirror reflection in daylight. They and ε are means over polarisations. The film is free-standing and has that mean ε, and the sunlight is AM1.5G. The sphere is far smaller than the wavelength, and a value for a range is a mean over photon energy.", "r²SCAN puts the filled d bands of Cu too high, so any transitions from them begin too low, in a true metal by some tenths of an eV. These are the figures of the magnetic order that is given, and can change much with that order. The plasma energy and colour can be far off if the moments are false.", "The lowest plasmon is taken as the first energy at which ε₁ rises through zero with an ε₂ under 2, or under 5 if that zero is sharp.", "The remaining notes are on the crystal's structure and ground state.", "r²SCAN puts the magnetic metals Cr, Fe and Co too low in energy beside many of their compounds, so one that has been made can seem unstable, most of all where that element is among its competing phases.", "r²SCAN can give a metal moments that are too large, or that the real one lacks, and can choose the wrong order."], "caution": "The crystal's structure or ground state is in some doubt; see the notes after the results.", "structure": {"cell": {"a": 3.006, "c": 14.351}, "sites": [["Fe", "1a", 0, 0, 0], ["Pd", "2g", 0, 0, 0.1914], ["Pd", "2g", 0, 0, 0.3972], ["Cu", "1d", 0.5, 0.5, 0.5], ["Cu", "2h", 0.5, 0.5, 0.0914], ["Cu", "2h", 0.5, 0.5, 0.2956]], "relaxed_in": "r²SCAN", "starting_structure": "a calculated one from the Alexandria database"}, "values": {"unscreened_plasma_energy_of_free_electrons_eV": 5.04, "least_unscreened_plasma_energy_over_polarisations_eV": 4.63, "polarisation_of_plasmon_and_onset": "across c", "lowest_plasmon_eV": null, "interband_onset_eV": null, "reflectance_percent": {"450 nm": 60, "550 nm": 63, "633 nm": 62, "650 nm": 63}, "permittivity_at_633_nm": {"ε1": -7.2, "ε2": 21}, "interband_ε2": {"0.5 eV": 47, "0.75 eV": 51, "1 eV": 37, "1.25 eV": 35, "1.5 eV": 30, "2 eV": 21, "3 eV": 10, "5 eV": 5.1}, "plasmonic_quality_−ε1/ε2_at_633_nm": 0.33, "colour_CIELAB": {"L*": 83, "a*": -2, "b*": 2, "C*": 3}, "sunlight_absorbed_by_an_opaque_piece_percent": 35, "daylight_through_a_10_nm_film_percent": 21, "width_of_hyperbolic_range_eV": 0.0, "absorption_of_a_small_sphere_in_water_um2_per_um3": {"400 to 700 nm": 17, "700 to 1350 nm": 4.4}, "mean_interband_ε2_from_800_to_2500_nm": 40}, "ground_state": {"method": "r²SCAN", "program": "dft", "energy_above_hull_meV_per_atom": 71, "magnetic_order": "ferromagnetic", "kind_of_order_is_decided_in_this_method": false}, "notes_on_the_results": {"notes": ["The free electrons' plasma energy is 5.04 eV (5.2 across c and 4.6 along c). The plasmon is given for light polarised across c, where the crystal conducts best. That polarisation's ε₁ first rises through zero at 7.34 eV, but with an ε₂ of 2.6 that is too damped to count as a plasmon. With such a loss a zero counts only if its width is under a fifth of its energy, and this one's width is 4.75 eV. That polarisation has no plasmon up to 24 eV.", "For light polarised across c, the ε₂ of the transitions between bands is already over 1 at 0.3 eV, the lowest energy that is looked at, so no onset is given.", "At 633 nm, depending on the polarisation, it reflects 63% across c and 61% along c, a contrast of 2 points.", "The absorption of a small sphere of it in water has no strong, clear peak between 0.5 and 5 eV, but rises to 89 μm² per μm³ by 5 eV. The sphere's plasmon needs ε₁ near −3.5 and a small ε₂.", "The remaining notes are on the crystal's structure and ground state.", "The magnetic order is undecided, since the lowest states are too close to rank with confidence."]}, "run_times": {"this_property": ["r²SCAN single point with independent-particle optics (10 atoms, 676 k-points, 338-point k-mesh for the optics, 162 bands, k·p interpolation between the k-points, spin-polarised): 6.2 min on 4 vCPUs (Intel Xeon)."]}}